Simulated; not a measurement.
{"formula": "CaAgHgBr5", "space_group": "C2/c", "property": "orbital make-up of the electronic states", "method": {"name": "r²SCAN+rVV10, with Löwdin's projections of the states", "program": "our DFT code", "known_error": "In our tests on 61 crystals, our DFT code and VASP agreed within 0.05 eV on a centre and 1 point on a share nine times in ten, but another choice of orbitals often changes a share by 10 to 60% of itself, and typically moves a centre by 0.1 eV, or by 0.3 for an early metal's d and 0.7 for a metal's p."}, "notes": ["Our DFT code projects the states on free atoms' orbitals, made orthogonal by Löwdin's method, and our own script averages over energy, so counts and shares are approximate.", "A shell's centre is the mean energy of the middle 80% of its filled states, over all its element's atoms, and its marks are the means around their 10% and 90% points. Its count includes its share of the bonds, so a formally empty shell has one too.", "Energies are from the valence-band top, and states are counted down to −12 eV, or −17 for Hg 5d and Br 4p. A shell may have gaps between its marks, so its centre is a mean and needn't be a level. Weight in a distant band can pull a mark far out, and the centre too.", "The shares of the highest filled and the lowest empty state are means over any states that are degenerate with them. Those within 0.3 eV can differ, since a flatter band nearby can outweigh that state.", "The empty d shell of Ca is projected on for the shares, and not for the counts.", "The d shell of Ca is wide enough to take in part of the neighbours' states, so its weight in the filled states can be too high.", "These states are calculated without spin–orbit coupling, which would split Br 4p and Hg 5d.", "The remaining notes are on the crystal's structure and ground state.", "r²SCAN+rVV10 puts Cu's and Ag's filled d levels too high, so such a compound's gap is typically 1 to 2 eV too narrow, and can close."], "caution": "Some of these results are doubtful; see the notes after them.", "structure": {"cell": {"a": 11.025, "b": 10.269, "c": 10.911, "beta": 118.2}, "sites": [["Ag", "4e", 0, 0.0343, 0.25], ["Ca", "4c", 0.25, 0.25, 0], ["Hg", "4e", 0, 0.4203, 0.25], ["Br", "4e", 0, 0.784, 0.25], ["Br", "8f", 0.1117, 0.2147, 0.1605], ["Br", "8f", 0.1987, 0.4713, 0.4893]], "relaxed_in": "r²SCAN+rVV10", "starting_structure": "a calculated one from the Alexandria database"}, "values": {"filled_shells": {"Ag 4d": {"electrons_per_atom": 9.9, "centre_eV": -2.01, "lower_mark_eV": -3.3, "upper_mark_eV": -0.5}, "Hg 5d": {"electrons_per_atom": 10.0, "centre_eV": -5.93, "lower_mark_eV": -6.5, "upper_mark_eV": -4.8}, "Br 4p": {"electrons_per_atom": 5.6, "centre_eV": -1.84, "lower_mark_eV": -3.6, "upper_mark_eV": -0.6}}, "shares_within_0.3_eV_of_the_valence_band_top_percent": {"Br 4p": 63, "Ag 4d": 33, "Ca 3d": 1, "the rest": 2}, "shares_within_0.3_eV_of_the_conduction_band_bottom_percent": {"Br 4p": 33, "Ag 4d": 2, "Hg 5d": 1, "Ca 3d": 1, "the rest": 62}, "shares_of_the_highest_filled_state_percent": {"Br 4p": 67, "Ag 4d": 31, "the rest": 1}, "shares_of_the_lowest_empty_state_percent": {"Br 4p": 29, "Ag 4d": 3, "Hg 5d": 2, "Ca 3d": 1, "the rest": 65}}, "ground_state": {"method": "r²SCAN+rVV10", "program": "our DFT code", "energy_above_hull_meV_per_atom": 89, "magnetic_order": "none"}, "notes_on_the_results": {"notes": ["The rest of the states lies in shells that aren't named, such as most elements' outer s, or in no orbital, as between the atoms. At the conduction-band bottom it is so large that the named shells are a poor description. Most metals' empty p shells aren't projected on, so their neighbours' counts and shares take in part of that weight."]}, "run_times": {"this_property": ["Our DFT code, r²SCAN+rVV10 single point with density of states, 2 runs (16 atoms, 4×4×4 k-mesh, 8×8×8 k-mesh for the density of states): 71 s to 1.8 min each on 16 vCPUs (Intel Xeon).", "Of these, the runs added for the analysis of the shells (methods run: r²SCAN+rVV10) used 19 vCPU-minutes.", "Of these, the runs added for the analysis of the band edges (methods run: r²SCAN+rVV10) used 29 vCPU-minutes.", "A calculation may also rest on runs that weren't added for it."]}}